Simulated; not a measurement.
{"formula": "VNi3", "space_group": "I4/mmm", "property": "relaxed structure and ground state", "method": {"name": "revPBE", "program": "dft", "in_general": "The crystal is relaxed with density functional theory in a plane-wave PAW code, using revPBE, a GGA functional, with spin. DFT starts from a learned potential's guess (PET-MAD or PET-OMat) where that lies near the starting structure, and from the starting structure too where the guess goes far. A few collinear magnetic orders are tried wherever a moment survives, and the relaxation keeps the starting symmetry unless such an order lowers it. All this is at 0 K, for perfectly ordered crystals, without zero-point energy, spin–orbit coupling, a Hubbard U or long-range dispersion forces."}, "structure": {"cell": {"a": 3.551, "c": 7.254}, "sites": [["V", "2a", 0, 0, 0], ["Ni", "2b", 0, 0, 0.5], ["Ni", "4d", 0, 0.5, 0.25]], "relaxed_in": "revPBE", "starting_structure": "a measured one from the Crystallography Open Database", "before_relaxation": {"space_group": "I4/mmm", "cell": {"a": 3.54, "c": 7.22}, "sites": [["V", "2a", 0, 0, 0], ["Ni", "2b", 0, 0, 0.5], ["Ni", "4d", 0, 0.5, 0.25]]}}, "values": {"volume_Å3_per_atom": 11.44, "density_g_per_cm3": 8.24, "formation_energy_eV_per_atom": -0.239, "band_gap_eV": 0.0, "magnetic_order": "none"}, "measured": ["Measured at an unlisted temperature: a = 3.540 Å and c = 7.220 Å (High Temp. Alloys: Theory Des., Conf. Proc., page 115, 1984; COD 1537762). The relaxed volume is 1.1% larger."], "notes_on_the_results": {"notes": ["Relaxed VNi₃: space group I4/mmm, 4 atoms in the primitive cell, 11.44 Å³ per atom, 8.24 g/cm³", "Neighbours: V has 12 Ni (4 at 2.51 and 8 at 2.54 Å) [cuboctahedron]. Ni1 has 4 V at 2.51 Å and 8 Ni at 2.54 Å [cuboctahedron]. Ni2 has 8 Ni (4 at 2.51 and 4 at 2.54 Å) and 4 V at 2.54 Å [cuboctahedron]. The shortest V–V distance is 3.55 Å.", "Formation energy: −0.239 eV per atom, from bcc V (space group Im-3m) and ferromagnetic fcc Ni (space group Fm-3m).", "Magnetism: no moments. No lower state came from starting with parallel or opposed spins.", "Band gap (revPBE): none, so it is a metal. The density of states at the Fermi level, averaged over about 0.1 eV, is 0.64 per eV per atom."]}, "run_times": {"this_calculation": ["revPBE single point, 10 runs: from 3 s (4 atoms, 864 k-points, light settings) to 12 s (8 atoms, 500 k-points, spin-polarised, light settings) on 4 vCPUs (AMD EPYC), summing to 57 s.", "revPBE relaxation, 2 runs (4 atoms): 6 s (864 k-points, 6 steps) and 16 s (4,800 k-points, 4 steps) on 4 vCPUs (AMD EPYC).", "revPBE single point with band energies (4 atoms, 972 k-points, bands at 392 k-points): 6 s on 4 vCPUs (AMD EPYC).", "Together these used 5.7 vCPU-minutes."]}}